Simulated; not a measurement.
{"formula": "ZrSiO4", "space_group": "I4_1/amd", "property": "a dopant's or impurity's charge states, levels and formation energy", "of": {"defect": "Hf on Zr's site"}, "series": ["Guests on Zr's site in ZrSiO4 (I4_1/amd)", "Hf on Zr's site in different crystals"], "results": {"r²SCAN": {"method": {"name": "r²SCAN supercell at one k-point, searched from several starting structures in PBEsol, corrected for its size, and set against HSE06's band edges, with the energies of the states that are stable or nearly so from a larger supercell of 252 atoms", "program": "VASP 6.6.1 for the supercells and the alignment of the band edges, and our DFT code for the host's permittivities, gap in HSE06 and competing phases, with our own scripts for the search, the relaxations and the size correction", "known_error": "As it's run here, against 33 measured levels of 4d and 5d metals on a site (21 in Si or Ge), this method was 0.18 eV off on average, or 14% of the gap (35% at worst), and mostly too high, where guessing mid-gap is 26% off. Any that it didn't find in the gap (5) count as at its edge. That passed our mark. The tests of the method as it's run here weren't blind: the calculation, and our rules for which values count, were refined after results on those cases had been seen, though nothing was fitted to them. Formation energies were checked only for 8 interstitial 3d metals in Si, and were 0.43 eV (16%) from measured ones on average, and mostly too low.", "formation_energies": "They are VASP's, all raised by 0.19 eV, which is our DFT code's difference from it on single points at a charge of 0, each with its own elements. That is because VASP's PAW files here are lighter."}, "values": {"host_band_gap_in_HSE06_eV": 6.45, "stable_charges": [0], "transition_levels": [], "formation_energy_with_fermi_level_at_valence_band_top_eV": {"0": 0.01}, "formation_energy_with_fermi_level_in_mid_gap_eV": 0.01, "growth_for_these_energies": {"favours_the_defect": "most", "chemical_potentials_from_elements_at_0_K_eV": {"Hf": -2.12, "Zr": -1.96}, "in_equilibrium_with": ["solid HfSiO₄ from the Materials Project"]}}, "bader_charges": {"method": "Bader's partition of r²SCAN's density in our DFT code, on VASP's structures and spins, in units of e. They are usually much smaller than formal charges.", "by_the_cell's_charge": {"0": {"guest": 2.81, "atom_that_it_replaces": 2.77, "nearest_neighbours": [{"element": "O", "count": 8, "mean_charge": -1.53, "in_the_perfect_crystal": -1.52}]}}}, "second_code": {"method": "Our DFT code repeated the stable states in r²SCAN as single points on VASP's structures and spins, with its own PAW files and its own energies of the elements. It then searched each for a lower electronic state, with the spin free and the atoms held. The structures, the band edges, any change in a larger supercell and any hydrogen-like estimate are taken from the first calculation, so those aren't checked. For a localised carrier only the closed shell at its structure was repeated, since its energy is taken from that.", "formation_energy_from_the_elements_in_mid_gap": {"dft_eV": -0.16, "difference_as_percent": 54.9}, "search_by_charge": {"0": "It found no state more than 0.05 eV lower."}}}, "HSE06": {"method": {"name": "HSE06 supercell at one k-point, with the atoms relaxed from where r²SCAN left them after a search in PBEsol, and corrected for its size, with r²SCAN's changes of energy in a larger supercell of 252 atoms", "program": "Our DFT code, after the semilocal runs in VASP 6.6.1, with our own scripts for the search, the relaxations and the size correction", "known_error": "As it's run here, against 33 measured levels of 4d and 5d metals on a site (21 in Si or Ge), this method was 0.12 eV off on average, or 10% of the gap (32% at worst), and mostly too high, where guessing mid-gap is 26% off. Any that it didn't find in the gap (6) count as at its edge. That passed our mark. The tests of the method as it's run here weren't blind: the calculation, and our rules for which values count, were refined after results on those cases had been seen, though nothing was fitted to them."}, "values": {"stable_charges": null, "transition_levels": null}}, "DD-RSH-CAM": {"method": {"name": "DD-RSH-CAM supercell at one k-point, with the atoms relaxed from where r²SCAN left them after a search in PBEsol, and corrected for its size, with r²SCAN's changes of energy in a larger supercell of 252 atoms", "program": "Our DFT code, after the semilocal runs in VASP 6.6.1, with our own scripts for the search, the relaxations and the size correction", "known_error": "As it's run here, against 31 measured levels of 4d and 5d metals on a site (21 in Si or Ge), this method was 0.17 eV off on average, or 13% of the gap (32% at worst), and mostly too high, where guessing mid-gap is 25% off. Any that it didn't find in the gap (6) count as at its edge. That passed our mark. It gave no value for 2 more. The tests of the method as it's run here weren't blind: the calculation, and our rules for which values count, were refined after results on those cases had been seen, though nothing was fitted to them."}, "values": {"host_band_gap_eV": 8.0, "stable_charges": null, "transition_levels": [{"charges": "+1/0", "above_valence_band_eV": null, "below_conduction_band_eV": null}]}}}, "formation_energy_from_the_elements_in_mid_gap": {"about": "The guest comes from its element at 0 K, and any atom that it replaces returns to its own, so no compound limits their chemical potentials. The Fermi level is in the middle of HSE06's gap, and each method has its own lowest charge there. The elements have r²SCAN's structures and magnetic orders in each method, but for weak moments and moves worth under 0.05 eV, and any change that r²SCAN found in a larger supercell is added in each. Unless it's noted otherwise, the r²SCAN and rev-vdW-DF2 values are VASP's, shifted by our DFT code's difference from it on single points in r²SCAN. The HSE06 value comes from the same code and supercells as its levels, with no dispersion forces. The rev-vdW-DF2 value comes from single points in VASP on r²SCAN's structures and spins, at each charge within 0.5 eV of the lowest in r²SCAN. HSE06's and rev-vdW-DF2's formation energies haven't been checked against measurements.", "r²SCAN": {"program": "VASP, shifted towards our DFT code", "charge": 0, "energy_eV": -0.16}, "HSE06": {"no_value": "It isn't settled in this method."}, "rev-vdW-DF2": {"program": "VASP, shifted towards our DFT code", "charge": 0, "energy_eV": -0.14}, "agreement": {"on_the_sign": "they agree", "spread_eV": 0.02, "spread_as_percent_of_the_mean_size": 13}}, "explaining_quantities": {"about": "These are for the first supercell, and the charges that came out stable, except those whose energy is only an estimate. Each functional relaxes from the last one's structure, and stops once it's predicted to gain under 8 meV more (16 in r²SCAN, after its first step), so distances may be a few hundredths of an Å off its own minimum, or still the last one's. One k-point can split bonds that should be equal, by as much as 6% for a soft centre in a narrow gap, and so a splitting of that size doesn't show a real distortion. A guest's move off its site may be false too. Orbitals are Kohn–Sham ones at the supercell's one k-point, which misses the band edges, and count from that functional's own valence-band top with no correction for the cell's charge, so they aren't transition levels. The nearest atoms needn't all be bonded.", "host_band_edges_on_r²SCAN's_structure_with_the_mean_potentials_aligned": {"r²SCAN": {"valence_band_top_eV": 0.0, "conduction_band_bottom_eV": 5.23}, "HSE06": {"valence_band_top_eV": -0.82, "conduction_band_bottom_eV": 5.63}}, "host_static_permittivity_in_r²SCAN_principal_values": [11.9, 12.6, 12.6], "r²SCAN": {"moments_and_shares": "within VASP's atomic spheres", "nearest_atoms_of_the_replaced_atom_Å": {"O": [2.13, 2.13, 2.13, 2.13, 2.28, 2.28, 2.28, 2.28]}, "by_charge": {"+1": {"is_settled": false, "nearest_atoms_Å": {"O": [2.08, 2.1, 2.1, 2.13, 2.21, 2.21, 2.28, 2.37]}, "guest_off_its_site_Å": 0.06, "largest_move_of_a_host_atom_Å": 0.11, "percent_of_the_trapped_carrier_on_the_guest": 0}, "0": {"no_atom_moved_in_this_functional": true, "nearest_atoms_Å": {"O": [2.12, 2.12, 2.12, 2.12, 2.26, 2.26, 2.26, 2.26]}, "guest_off_its_site_Å": 0.0, "largest_move_of_a_host_atom_Å": 0.02, "the_cell's_moment_μB": 0, "highest_filled_orbital": {"eV": -0.02, "percent_on_the_guest": 0}, "lowest_empty_orbital": {"eV": 5.26, "percent_on_the_guest": 0}}}}, "HSE06": {"moments_and_shares": "Hirshfeld's and Voronoi's, in our DFT code", "nearest_atoms_of_the_replaced_atom_Å": {"O": [2.14, 2.14, 2.14, 2.14, 2.27, 2.27, 2.27, 2.27]}, "by_charge": {"0": {"is_settled": false, "nearest_atoms_Å": {"O": [2.13, 2.13, 2.13, 2.13, 2.27, 2.27, 2.27, 2.27]}, "guest_off_its_site_Å": 0.0, "largest_move_of_a_host_atom_Å": 0.01, "the_cell's_moment_μB": 0, "highest_filled_orbital": {"eV": -0.02, "percent_on_the_guest": 0}, "lowest_empty_orbital": {"eV": 6.49, "percent_on_the_guest": 0}}}}, "DD-RSH-CAM": {"moments_and_shares": "Hirshfeld's and Voronoi's, in our DFT code", "nearest_atoms_of_the_replaced_atom_Å": {"O": [2.14, 2.14, 2.14, 2.14, 2.27, 2.27, 2.27, 2.27]}, "by_charge": {"+2": {"is_settled": false, "nearest_atoms_Å": {"O": [2.02, 2.06, 2.1, 2.18, 2.19, 2.22, 2.33, 2.43]}, "guest_off_its_site_Å": 0.24, "largest_move_of_a_host_atom_Å": 0.91, "the_cell's_moment_μB": 0, "highest_filled_orbital": {"eV": -0.04, "percent_on_the_guest": 0}, "lowest_empty_orbital": {"eV": 6.9, "percent_on_the_guest": 1}}, "+1": {"is_settled": false, "nearest_atoms_Å": {"O": [2.09, 2.12, 2.12, 2.16, 2.19, 2.19, 2.3, 2.45]}, "guest_off_its_site_Å": 0.1, "largest_move_of_a_host_atom_Å": 0.18, "the_cell's_moment_μB": 1, "moment_on_the_guest_μB": 0.0, "highest_filled_orbital": {"eV": -0.03, "percent_on_the_guest": 0}, "lowest_empty_orbital": {"eV": 3.27, "percent_on_the_guest": 0}}, "0": {"is_settled": false, "nearest_atoms_Å": {"O": [2.14, 2.14, 2.14, 2.14, 2.26, 2.26, 2.27, 2.27]}, "guest_off_its_site_Å": 0.0, "largest_move_of_a_host_atom_Å": 0.0, "the_cell's_moment_μB": 0, "highest_filled_orbital": {"eV": -0.02, "percent_on_the_guest": 0}, "lowest_empty_orbital": {"eV": 8.01, "percent_on_the_guest": 0}}}}}, "structure": {"host": {"relaxed_in": "r²SCAN", "relaxed_by": "our DFT code", "origin_choice": 2, "cell": {"a": 6.623, "c": 5.988}, "sites": [["Zr", "4a", 0, 0.75, 0.125], ["Si", "4b", 0, 0.25, 0.375], ["O", "16h", 0, 0.066, 0.1958]], "starting_structure": "a measured one from the Crystallography Open Database"}, "defect_in_r²SCAN": {"supercell_vectors_Å": [[6.623, -6.623, 5.988], [6.623, 6.623, 5.988], [-6.623, -6.623, 5.988]], "the_16_nearest_atoms_from_the_guest_by_charge_Å": {"+1, not settled": [["O", 0.0, -2.05, 0.39], ["O", -2.03, 0.07, -0.53], ["O", 2.03, 0.07, -0.53], ["O", 0.0, 2.1, 0.34], ["O", -1.21, 0.02, 1.85], ["O", 1.21, 0.02, 1.85], ["O", 0.0, -1.19, -1.94], ["O", 0.0, 1.23, -2.03], ["Si", 0.0, 0.03, 2.93], ["Si", 0.0, -0.07, -3.09], ["Si", 0.0, -3.27, 1.45], ["Si", 0.0, 3.32, 1.43], ["Zr", -3.32, 0.04, 1.45], ["Zr", 3.32, 0.04, 1.45], ["Zr", 0.0, -3.3, -1.55], ["Si", -3.3, 0.04, -1.56]], "0": [["O", 0.0, 2.07, 0.43], ["O", 0.0, -2.07, 0.43], ["O", 2.07, 0.0, -0.43], ["O", -2.07, 0.0, -0.43], ["O", 1.21, 0.0, 1.91], ["O", 0.0, 1.21, -1.91], ["O", -1.22, 0.0, 1.91], ["O", 0.0, -1.21, -1.91], ["Si", 0.0, 0.0, 2.99], ["Si", 0.0, 0.0, -2.99], ["Si", 0.0, -3.3, 1.49], ["Si", -3.3, 0.0, -1.5], ["Si", 0.0, 3.3, 1.49], ["Si", 3.3, 0.0, -1.5], ["Zr", 3.3, 0.0, 1.5], ["Zr", 0.0, 3.3, -1.5]]}}}, "notes": {"on all the methods": ["Charges from +2 to −2 were calculated, in a supercell of 96 atoms whose images lie 11.1 Å apart. There, at one mean-value k-point, away from Γ, VASP relaxed 24 defect structures with PBEsol, and then, with r²SCAN, the best at each charge that the defect held. A relaxation stops, often at its first step in the second functional, once it is predicted to gain under 4 meV more in the first or 8 meV in the second (16 after its first step), and that gain is counted. One that runs out of steps may have up to 50 meV left. The size correction (after Kumagai and Oba) uses a static permittivity of 11.9 to 12.6 by axis. Of the structures in PBEsol, 4 began from random distortions, at a charge of 0. Where PBEsol left other forms near the best there, the lowest few were relaxed in r²SCAN too. That stage found no clearly lower state that is counted.", "An electron that might trap itself beside it wasn't sought.", "Every value leaves out spin–orbit coupling, which in r²SCAN hardly changes the host's gap. It is strong in the 5d shell of Hf, so any level or spin that involves that shell is less sure.", "The host was relaxed with its symmetry kept. On a coarser k-mesh that both codes took, VASP's gap with the supercell's PAW files differs from our DFT code's in HSE06 by +0.007 eV (+0.1%), and in DD-RSH-CAM by +0.024 eV (+0.3%).", "DD-RSH-CAM's share of exact exchange comes from the electronic permittivity in r²SCAN, and wasn't made self-consistent. Fitted to the screening in the random-phase approximation on r²SCAN's bands, its inverse range is 1.47 Å⁻¹.", "The search can still miss a lower structure. In 91 settled defects of a random sample, twelve further random starting structures at each charge that they held lowered the least energy at some Fermi level by over 0.1 eV in 11, in r²SCAN's first supercell. The median of those falls was 0.4 eV (17% of the gap), and the largest 1.9 eV. Counting unstable charges too, 27 of 424 states fell by over 0.1 eV. This record's values include no such further random structures.", "To scale any error here, 0.1 eV is 1.6% of this crystal's gap in HSE06. The tests and other runs of ours that the methods' notes cite mostly used earlier builds of the programs."], "on r²SCAN": ["Aligned by the mean electrostatic potential, HSE06's valence-band top lies 0.82 eV below r²SCAN's, and its conduction-band bottom 0.40 eV above r²SCAN's, whose gap is 5.23 eV with the supercell's settings. Unless it is said below, a deep level stays put while those edges move, so its depth changes by that edge's shift.", "With r²SCAN, VASP also relaxed the states that are stable or nearly so in a larger supercell, of 252 atoms whose images lie 14.5 Å apart, and corrected them likewise. That changed their energies by −0.01 eV at +1 with the hole trapped and 0.00 eV at 0. The results include those changes, while the structures are the first cell's. Any other charge takes the change of the nearest one that was repeated without a trapped carrier. Counting from the valence-band top, the first cell alone gave (+1/0) at 0.35 eV. Not all of that is settled.", "At a charge of 0, it has 8 O at 2.12 to 2.26 Å, where Zr had 8 O at 2.14 to 2.27 Å. At a charge of +1 the defect has the localised hole. 64% of its orbital is on one O. The O's bond to Si, of 1.62 Å, lengthens by 0.05 Å, its bond to Zr, of 2.13 Å, lengthens by 0.13 Å, and its bond to Hf, of 2.26 Å, lengthens by 0.11 Å.", "At a charge of +2 it or the atoms near it can rearrange, but the best such structure that was found misses being stable by 0.57 eV where it comes nearest: it has 8 O at 2.01 to 2.42 Å, where Zr had 8 O at 2.14 to 2.27 Å, and 2 O atoms have moved 0.6 to 0.8 Å off their sites, and two O have formed a bond of 1.52 Å.", "The following capture's numbers are only for information, and aren't settled, since the energy of one of its two charges isn't. At a charge of +1 the defect can capture an electron from the conduction-band bottom, which frees 6.09 eV. The atoms then move, by 1.7 amu^½ Å in mass-weighted distance, and give 1.07 eV to phonons, so the emission peaks at 5.02 eV. That relaxation includes its change of +0.16 eV from the first supercell to the larger one in r²SCAN. Of the first supercell's 0.91 eV, 0.32 eV is the correction for the cell's size, mostly for the ions' polarisation beyond it. The motion and its forces are only those within the cell. By the forces that set off that motion, the phonons' mean energy is 72 meV, and so the Huang–Rhys factor is 15. That makes the band 0.65 eV wide at half its height in the cold, and 0.69 eV at 300 K. The two states' parabolas cross 5.9 eV up, which is the classical barrier to capture without light. Any error in HSE06's gap passes into these energies.", "Where Hf has a partly filled d or f shell, its levels are less sure, since r²SCAN misplaces such a shell.", "A hole traps itself beside it by 0.36 eV, and in the perfect crystal by 0.32 eV, so the defect hardly binds it, and the energy and levels at a charge of +1 aren't counted.", "These numbers aren't settled, and are only for information. With the Fermi level at the valence-band top, the formation energy came out at 0.21 eV at a charge of +2 and −0.35 eV at +1. A localised carrier's energy is from an orbital of the distorted cell without it, and moves with its band edge from r²SCAN to HSE06. Counted from the valence-band top, the runs put the level (+1/0) at 0.36 eV.", "O₂ is taken as no richer than at 1000 K and 1 bar, and all else is at 0 K.", "HSE06 often makes so wide a gap too narrow, by a few tenths of an eV or, in the widest, by over 2 eV, so levels may lie further from one edge or both than is given, and one just inside the true gap may be missed. The edges' error also passes into the formation energies of charged states, and of those with a shallow or localised carrier.", "The chemical potentials rest on energies at 0 K in r²SCAN, by our DFT code, of the elements, the host and any competing phases, each relaxed within its symmetry and searched for lower magnetic states in small cells. Those phases were picked from lists of known and predicted crystals by earlier calculations and learned potentials' estimates, so one may have been missed. Unmeasured cells that seem to be only the host with a little of the guest weren't counted.", "The formation energy depends only on the difference between the two chemical potentials, and other pairs may give the same.", "Only the nearest neighbours are listed, so longer bonds may be left out."], "on HSE06": ["Our DFT code then relaxed the perfect cell and three of the defect's structures in HSE06, on the same lattice. The perfect cell's atoms moved by up to 0.01 Å, which gained 0.01 eV, and the defect's structures were given the same moves beforehand. The valence-band top and the gap of 6.46 eV are HSE06's by our DFT code for the crystal's own cell, whose atoms were relaxed likewise, but on a k-mesh and with its symmetry kept. That widened the gap by 0.01 eV.", "At each structure's end our DFT code searched for a lower electronic state, with the net spin free. The atoms were held in that search, so it can miss a state that is lower only once they have moved. For the states that count it found none more than 0.03 eV lower.", "With r²SCAN, VASP also relaxed the states that are stable or nearly so in a larger supercell, of 252 atoms whose images lie 14.5 Å apart, and corrected them likewise. That changed their energies by −0.01 eV at +1 and 0.00 eV at 0. HSE06 wasn't run in that cell, and its energies at those charges are given the same changes. Any other charge takes the change of the nearest one that was repeated without a trapped carrier. Where its own hole is spread and not trapped, that state takes the change of the one without it.", "Its levels in HSE06 aren't settled, since the study in r²SCAN, with self-interaction taken out, traps a hole on it, and the hybrid binds it less than that study does, and by under 0.6 eV if at all, starting from a structure from that study.", "Counting from the valence-band top, the study from r²SCAN's energies, in HSE06's gap of 6.45 eV on r²SCAN's structure, has (+1/0) at 0.36 eV. That study's energy at a charge of +1 isn't plain r²SCAN's, whose self-interaction tends to spread a carrier. The trapped hole's energy is taken from its orbital, as calculated in the same structure without that carrier. Not all of that study's levels are settled.", "These further numbers aren't settled. By HSE06's own states, at +2, +1 and 0, (+1/0) lies 0.10 eV inside the valence band, and the charge is 0 throughout the gap."], "on DD-RSH-CAM": ["Our DFT code then relaxed the perfect cell and three of the defect's structures in DD-RSH-CAM, on the same lattice. The perfect cell's atoms moved by up to 0.01 Å, which gained 0.12 eV, and the defect's structures were given the same moves beforehand. The valence-band top and the gap of 8.00 eV are DD-RSH-CAM's by our DFT code for the crystal's own cell, whose atoms were relaxed likewise, but on a k-mesh and with its symmetry kept. That narrowed the gap by 0.01 eV. DD-RSH-CAM's share of exact exchange falls from 100% at short range to 26% at long range, which is the inverse of the crystal's electronic permittivity, and is half way between at 0.3 Å. Where a band edge is made of d levels whose shell isn't full, DD-RSH-CAM's gap can be far too wide: by 1 to 3 eV in the monoxides from MnO to NiO (Liu et al., 2020, J. Phys.: Condens. Matter 32, 015502). In our tests it is 0.7 eV too wide in TiO₂, whose shell is empty, and in LiCoO₂, whose cobalt has no moment, it is 6.5 eV where HSE06 gives 4.2.", "The study in r²SCAN has these doubts. A hole traps itself beside it by 0.36 eV, and in the perfect crystal by 0.32 eV, so the defect hardly binds it, and the energy and levels at a charge of +1 aren't counted. The hybrid started only from its structures, so a level beside a charge of +1 isn't settled here either.", "At a charge of +2, some of the holes are in a bond between the host's own O atoms. In DD-RSH-CAM the lowest such bond that we found in the perfect crystal, calculated likewise, has its own level (+2/0) 1.01 eV above the valence-band top. The defect's state in DD-RSH-CAM lies 0.08 eV higher than it would with such holes in such bonds far away (by that bond's energy in the first supercell), so they are taken as the host's, and that method counts no charge from +2 up. Whether a charge more positive than +1 is stable isn't known.", "At each structure's end our DFT code searched for a lower electronic state, with the net spin free. The atoms were held in that search, so it can miss a state that is lower only once they have moved. For the states that count it found none more than 0.03 eV lower.", "With r²SCAN, VASP also relaxed the states that are stable or nearly so in a larger supercell, of 252 atoms whose images lie 14.5 Å apart, and corrected them likewise. That changed their energies by −0.01 eV at +1 and 0.00 eV at 0. DD-RSH-CAM wasn't run in that cell, and its energies at those charges are given the same changes. Any other charge takes the change of the nearest one that was repeated without a trapped carrier. Where its own hole is spread and not trapped, that state takes the change of the one without it.", "As the Fermi level rises through the gap, the defect's charge seems to go from +2 to +1, then 0. (+2/+1) isn't settled, and came out 0.99 eV above the valence-band top and 7.01 eV below the conduction-band bottom. (+1/0) isn't settled, and came out 1.04 eV above the valence-band top and 6.96 eV below the conduction-band bottom. No negative state was found to be stable in the gap.", "Counting from the valence-band top, the study from r²SCAN's energies, in HSE06's gap of 6.4 eV, has (+1/0) at 0.36 eV. That puts (+1/0) 6.09 eV below HSE06's conduction-band bottom. That study's energy at a charge of +1 isn't plain r²SCAN's, whose self-interaction tends to spread a carrier. The trapped hole's energy is taken from its orbital, as calculated in the same structure without that carrier. Not all of that study's levels are settled.", "At a charge of 0, it has 8 O at 2.14 to 2.27 Å, where Zr had 8 O at 2.15 to 2.26 Å. At a charge of +1, with one unpaired electron and 84% of the atoms' spin on one O, it has 8 O at 2.09 to 2.45 Å, where Zr had 8 O at 2.15 to 2.26 Å. At a charge of +2, it has 8 O at 2.02 to 2.43 Å, where Zr had 8 O at 2.15 to 2.26 Å, and one O atom has moved 0.9 Å off its site, and two O have formed a bond of 1.43 Å.", "The defect's own relaxation in DD-RSH-CAM gained 0.15 eV at +2, 0.12 eV at +1 and 0.02 eV at 0. With self-interaction taken out, the study in r²SCAN traps a hole 0.36 eV from the valence-band top, at a charge of +1. Methods can differ by half an eV or more on such a carrier, even on one structure.", "The following capture's numbers are only for information, and aren't settled, since its level isn't. At a charge of +1 the defect can capture an electron from the conduction-band bottom, which frees 6.96 eV. The atoms then move, by 2.4 amu^½ Å in mass-weighted distance, and give 1.51 eV to phonons, so the emission peaks at 5.45 eV. Of that relaxation, 0.34 eV is the correction for the cell's size, mostly for the ions' polarisation beyond it. The motion and its forces are only those within the cell. By the forces that set off that motion, the phonons' mean energy is 74 meV, and so the Huang–Rhys factor is 21. That makes the band 0.79 eV wide at half its height in the cold, and 0.83 eV at 300 K. The two states' parabolas cross 4.9 eV up, which is the classical barrier to capture without light. Any error in DD-RSH-CAM's gap passes into these energies.", "Where Hf has a partly filled d or f shell, its levels are less sure, since its starting structures and spins come from semilocal functionals, and a hybrid too can misplace such a shell.", "The search can miss holes that are trapped on separate anions, and the hybrid was given a further start for them only where its notes say so, on one choice of atoms. So a state with several holes may lie lower than any here, by some tenths of an eV or more, which would move or add levels on the valence band's side.", "This Hf has no valence electron left to give once the defect's charge is 0, so at +2 the further holes are on the host's atoms.", "Only the nearest neighbours are listed, so longer bonds may be left out."]}, "run_times": ["HSE06 single point, with a search for lower states, in our DFT code (96 atoms): 385 s on 8 vCPUs (AMD EPYC).", "HSE06 relaxation, with a search for lower states, in our DFT code, 4 runs (96 atoms): 219 to 2,752 s each on 8 vCPUs (AMD EPYC, Intel Xeon).", "HSE06 band edges of the host in our DFT code (12 atoms): 14 s on 16 vCPUs (AMD EPYC).", "HSE06 relaxation of the host's own cell in our DFT code (12 atoms): 37 s on 8 vCPUs (Intel Xeon).", "HSE06 band edges of the host in our DFT code (12 atoms): 145 s on 8 vCPUs (Intel Xeon).", "DD-RSH-CAM single point, with a search for lower states, in our DFT code, 2 runs (96 atoms): 680 to 770 s each on 8 vCPUs (AMD EPYC, Intel Xeon).", "DD-RSH-CAM relaxation, with a search for lower states, in our DFT code, 4 runs (96 atoms): 500 to 7,656 s each on 8 vCPUs (AMD EPYC, Intel Xeon).", "DD-RSH-CAM band edges of the host in our DFT code (12 atoms): 18 s on 16 vCPUs (AMD EPYC).", "DD-RSH-CAM relaxation of the host's own cell in our DFT code (12 atoms): 68 s on 8 vCPUs (AMD EPYC).", "DD-RSH-CAM band edges of the host in our DFT code (12 atoms): 216 s on 8 vCPUs (Intel Xeon).", "r²SCAN single point, with a search for lower states, in our DFT code, 3 runs (96 atoms): 43 to 188 s each on 8 vCPUs (AMD EPYC, Intel Xeon).", "r²SCAN single point of a reference in our DFT code, 2 runs (2 atoms): 7 to 8 s each on 8 vCPUs (AMD EPYC)."]}